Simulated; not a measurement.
{"formula": "C12HNF10", "space_group": "C2", "property": "band gap under pressure", "method": {"name": "r²SCAN+rVV10, from cells of slightly less and more volume with the shape and atoms relaxed, at 0 K", "program": "dft", "known_error": "In our tests of r²SCAN on nine mostly stiff crystals without moments, the gap's dE/d ln V was on average 1.0 eV from the measured one and its dE/dP 7 meV per GPa, though a soft crystal's error per GPa can be many times that."}, "notes": ["Its molecules, chains or layers are only weakly bound to one another, so the modulus, and any slope per GPa, is rough.", "The remaining notes are on the crystal's structure and ground state.", "In a crystal of molecules, the gap in r²SCAN+rVV10 was typically 35 to 45% narrower than by G₀W₀ in our tests."], "caution": "Some of these results are doubtful; see the notes after them.", "structure": {"cell": {"a": 20.983, "b": 5.926, "c": 4.289, "beta": 103.38}, "sites": [["C", "4c", 0.0566, 0, 0.9597], ["C", "4c", 0.0793, 0.793, 0.0967], ["C", "4c", 0.0957, 0.1087, 0.7832], ["C", "4c", 0.1369, 0.6973, 0.0534], ["C", "4c", 0.1538, 0.0169, 0.7413], ["C", "4c", 0.1743, 0.8082, 0.8739], ["H", "2a", 0, 0.2748, 0], ["N", "2a", 0, 0.1044, 0], ["F", "4c", 0.0458, 0.683, 0.2804], ["F", "4c", 0.076, 0.3087, 0.6497], ["F", "4c", 0.1567, 0.5001, 0.1899], ["F", "4c", 0.1889, 0.1249, 0.5671], ["F", "4c", 0.2289, 0.7152, 0.8261]], "relaxed_in": "r²SCAN+rVV10", "starting_structure": "a measured one from the Crystallography Open Database"}, "values": {"gap_slope_with_pressure_meV_per_GPa": -30.6, "gap_slope_with_log_volume_eV": 0.52, "least_direct_gap_slope_with_log_volume_eV": 0.14, "hydrostatic_bulk_modulus_GPa": 17.1}, "ground_state": {"method": "r²SCAN+rVV10", "program": "dft", "energy_above_hull_meV_per_atom": 331, "band_gap_eV": 2.87, "magnetic_order": "none"}, "notes_on_the_results": {"notes": ["With 2% less and more volume (steps of 0.02 in ln V), and the shape and atoms relaxed, the pressure changes by +0.38 and −0.31 GPa, which is a bulk modulus of 17.1 GPa. Each 1% of volume changes a by 0.27%, b by 0.28% and c by 0.37%, and the angles too.", "The r²SCAN+rVV10 gap changes by −10 meV when squeezed and by +11 meV when stretched, so dE/d ln V is 0.52 eV and dE/dP is −30.6 meV per GPa.", "The least direct gap changes by −3 meV when squeezed and by +3 meV when stretched, so its dE/d ln V is 0.14 eV and its dE/dP is −8.4 meV per GPa.", "A slope of under 1 eV in the volume is within the method's error, so even its sign is unsure.", "The remaining notes are on the crystal's structure and ground state.", "Its volume ends 6% smaller than in the measured structure from which it began. The calculation leaves out thermal and zero-point expansion."]}, "run_times": {"this_property": ["r²SCAN+rVV10 relaxation in a fixed cell, 9 runs (24 atoms, 160 k-points): from 12 s (2 steps) to 49 s (5 steps) on 16 vCPUs, summing to 3.7 min.", "r²SCAN+rVV10 single point with band energies, 3 runs (24 atoms, bands at 45 k-points): from 7 s (36 k-points) to 11 s (40 k-points) on 16 vCPUs, summing to 27 s.", "Together these used 67 vCPU-minutes."]}}